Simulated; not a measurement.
{"formula": "ZnO", "space_group": "P6_3mc", "property": "phonon spectrum", "method": {"name": "harmonic phonons by finite displacements in r²SCAN", "program": "The DFT code for the forces and phonopy 4.13 for the dynamical matrices, with our own scripts for the force constants, their interpolation and the sums", "known_error": "In our tests of r²SCAN on insulators without moments, the highest optical frequency at Γ, without any longitudinal shift, was typically 1.3% from the measured one (91 crystals) and the entropy at 298 K 1.2% (62), with nine in ten within about 6 and 4%, but one soft polar mode was 30% too low. Those tests had phonopy's usual interpolation, and not this one, which hasn't been tested against measurement. It's least sure for the softest sound waves, which it can make too stiff or too soft, and so for the displacements, above all in layers, chains or molecules."}, "notes": ["The force constants are from frozen waves at 8 distinct wavevectors, on a superlattice that is at least 11 Å across.", "The LO–TO splitting is from Born charges and ε∞ found by perturbation theory with r²SCAN.", "The sums over the modes are given whether or not the crystal survives to each temperature, and leave out anharmonicity and thermal expansion.", "An instability between the calculated wavevectors could be missed, as could a weak one to a uniform strain.", "The Debye temperature is that of a Debye spectrum with the same mean frequency, and can lie far from the usual one, which rests on the sound waves.", "The remaining notes are on the crystal's structure and ground state.", "A crystal with this formula and space group has been made, but this one began from another, predicted structure, and needn't have the same arrangement of atoms.", "The gap of an oxide of Zn, Cd, In or tetravalent Sn in r²SCAN is often half the real one."], "values": {"has_imaginary_modes": false, "highest_frequency_cm-1": 563, "optical_frequencies_at_gamma_cm-1": [48, 48, 49, 49, 78, 78, 80, 80, 88, 88, 133, 133, 228, 229, 262, 387, 393, 393, 401, 401, 404, 404, 420, 420, 422, 422, 429, 429, 550, 553, 556, 558, 563], "frequencies_at_zone_boundary_cm-1": {"A": [26, 26, 26, 26, 67, 67, 67, 67, 69, 69, 86, 86, 86, 86, 187, 187, 254, 254, 395, 395, 395, 395, 412, 412, 412, 412, 427, 427, 427, 427, 551, 551, 557, 557, 562, 562], "M": [86, 97, 101, 102, 110, 122, 123, 127, 129, 130, 147, 156, 241, 248, 257, 259, 262, 265, 431, 431, 442, 443, 448, 464, 464, 465, 469, 475, 482, 489, 538, 541, 545, 545, 550, 551], "L": [91, 91, 100, 100, 113, 113, 128, 128, 134, 134, 148, 148, 247, 247, 253, 253, 266, 266, 434, 434, 438, 438, 454, 454, 470, 470, 472, 472, 484, 484, 540, 540, 544, 544, 551, 551]}, "dispersion_cm-1": {"(ζ, 0, 0)": {"ζ = 0": [0, 0, 0, 48, 48, 49, 49, 78, 78, 80, 80, 88, 88, 133, 133, 228, 229, 262, 387, 393, 401, 401, 404, 404, 420, 420, 422, 422, 429, 429, 550, 553, 556, 558, 562, 563], "ζ = 1/4*": [66, 68, 82, 85, 90, 100, 106, 107, 114, 139, 142, 161, 166, 195, 197, 229, 230, 245, 408, 420, 427, 428, 429, 433, 446, 448, 457, 467, 469, 491, 532, 542, 544, 555, 557, 560], "ζ = 1/2": [86, 97, 101, 102, 110, 122, 123, 127, 129, 130, 147, 156, 241, 248, 257, 259, 262, 265, 431, 431, 442, 443, 448, 464, 464, 465, 469, 475, 482, 489, 538, 541, 545, 545, 550, 551]}, "(ζ, ζ, 0)": {"ζ = 0": [0, 0, 0, 48, 48, 49, 49, 78, 78, 80, 80, 88, 88, 133, 133, 228, 229, 262, 387, 393, 401, 401, 404, 404, 420, 420, 422, 422, 429, 429, 550, 553, 556, 558, 562, 563], "ζ = 1/3": [107, 107, 112, 125, 131, 131, 155, 155, 160, 170, 174, 174, 238, 238, 244, 245, 249, 249, 447, 447, 453, 460, 460, 461, 492, 492, 499, 511, 515, 515, 523, 523, 525, 530, 530, 531], "ζ = 1/2": [86, 97, 101, 102, 110, 122, 123, 127, 129, 130, 147, 156, 241, 248, 257, 259, 262, 265, 431, 431, 442, 443, 448, 464, 464, 465, 469, 475, 482, 489, 538, 541, 545, 545, 550, 551]}, "(0, 0, ζ)": {"ζ = 0": [0, 0, 0, 48, 48, 49, 49, 78, 78, 80, 80, 88, 88, 133, 133, 228, 229, 262, 393, 393, 401, 401, 404, 404, 420, 420, 422, 422, 429, 429, 550, 553, 554, 558, 560, 563], "ζ = 1/4*": [13, 13, 35, 38, 38, 58, 58, 73, 73, 83, 83, 87, 87, 102, 162, 210, 243, 260, 393, 393, 398, 398, 407, 407, 417, 417, 425, 425, 429, 429, 550, 552, 555, 558, 561, 563], "ζ = 1/2": [26, 26, 26, 26, 67, 67, 67, 67, 69, 69, 86, 86, 86, 86, 187, 187, 254, 254, 395, 395, 395, 395, 412, 412, 412, 412, 427, 427, 427, 427, 551, 551, 557, 557, 562, 562]}}, "density_of_states": {"bin_width_cm-1": 40, "percent_of_modes": [0, 3, 15, 14, 4, 5, 9, 0, 0, 0, 10, 17, 6, 16, 1]}, "mean_frequency_cm-1": 319, "mean_frequency_by_element_cm-1": {"Zn": 185, "O": 453}, "debye_temperature_of_the_mean_frequency_K": 611, "widest_gap_cm-1": 121, "branch_groups": [{"branches": 18, "range_cm-1": [0, 266], "kinetic_energy_percent": {"Zn": 91}}, {"branches": 18, "range_cm-1": [387, 563], "kinetic_energy_percent": {"O": 91}}], "zero_point_energy_meV_per_atom": 59.2, "vibrational_free_energy_meV_per_atom": {"50 K": 59, "100 K": 57, "200 K": 46, "298 K": 27, "600 K": -68, "1000 K": -251}, "vibrational_entropy_J_per_K_mol_atoms": {"50 K": 1.8, "100 K": 6.2, "200 K": 14.8, "298 K": 22.1, "600 K": 37.5, "1000 K": 49.7}, "isochoric_heat_capacity_J_per_K_mol_atoms": {"50 K": 4.0, "100 K": 9.1, "200 K": 16.1, "298 K": 19.9, "600 K": 23.5, "1000 K": 24.4}, "isochoric_specific_heat_at_298_K_J_per_g_K": 0.489, "mean_on_site_force_constant_N_per_m": {"Zn": 176, "O": 205}, "rms_displacement_along_one_axis_at_298_K_Å": {"Zn": 0.087, "O": 0.085}, "rms_displacement_along_one_axis_at_0_K_Å": {"Zn": 0.043, "O": 0.054}, "rms_displacement_by_axis_at_298_K_Å": {"Zn": {"c": 0.088, "perpendicular to c": 0.087}, "O": {"c": 0.085, "perpendicular to c": 0.084}}}, "measured": ["Measured on ZnO (wurtzite, P63mc): Debye temperature 416 K (extrapolated to 0 K).", "Measured on ZnO (wurtzite, P63mc): Debye temperature 416 K (calorimetric, low-temperature limit).", "Measured on ZnO (hexagonal, P63mc): heat capacity 20.3 J/(K·mol of atoms).", "Measured on ZnO (wurtzite, P63mc): heat capacity 40.2 J/(mol K) (298 K).", "Measured on ZnO (zincite, P63mc): heat capacity 40.25 J/(mol K) (298 K).", "Measured on ZnO (zincite, P63mc): standard entropy 43.9 J/(mol K) (298 K).", "Measured on ZnO (hexagonal, P63mc): standard entropy 44 J/(mol K).", "Measured on ZnO (zincite, P63mc): standard entropy 43.64 J/(mol K) (298 K)."], "structure": {"cell": {"a": 3.224, "c": 15.732}, "sites": [["Zn", "2a", 0, 0, 0], ["Zn", "2b", "1/3", "2/3", 0.1665], ["Zn", "2b", "1/3", "2/3", 0.8333], ["O", "2a", 0, 0, 0.1252], ["O", "2b", "1/3", "2/3", 0.292], ["O", "2b", "1/3", "2/3", 0.9588]], "relaxed_in": "r²SCAN", "starting_structure": "a calculated one from the Open Quantum Materials Database"}, "ground_state": {"method": "r²SCAN", "program": "dft", "energy_above_hull_meV_per_atom": 6, "magnetic_order": "none"}, "notes_on_the_results": {"notes": ["For the interpolation, each force constant, apart from the dipoles' part, which is summed by Ewald's method, is shared among its pair's periodic images, with weights that fall as the seventh power of their distance, and the shares are then adjusted to meet Born and Huang's conditions of rotational invariance and zero stress. That leaves the modes at the superlattice's own wavevectors as they were calculated.", "The optical frequencies at Γ are without the shift of the longitudinal modes, which takes none above the highest.", "The zone's boundary is listed only where a wave doubles the cell. The softest mode there has 81% of its kinetic energy on Zn and 19% on O, and moves the atoms mostly perpendicular to c.", "The dispersion's lines are in the reciprocal axes of the conventional cell, and run from Γ up to the wave that doubles the primitive cell. A point with * is interpolated, which is least sure for the lowest branches, and can make a real mode imaginary, or an imaginary one real. At ζ = 0 the longitudinal modes have their shift for that direction.", "The remaining notes are on the crystal's structure and ground state.", "The crystal lies 6 meV per atom above another structure of this formula, a measured one (COD 2300450) in space group P6_3mc too but with its atoms arranged differently."]}, "run_times": {"this_property": ["r²SCAN single point (12 atoms, 216 k-points): 19 s on 4 vCPUs (AMD EPYC).", "r²SCAN single point, 69 runs: from 10 s (12 atoms, 216 k-points) to 89 s (72 atoms, 36 k-points) on 16 vCPUs (AMD EPYC), summing to 41 min.", "r²SCAN DFPT permittivity and Born charges with their ground state (12 atoms, 200 k-points, 675-point k-mesh for the density and further k-points of its own for the field's response): 50 s on 16 vCPUs (AMD EPYC).", "phonopy, phonon spectrum and thermal properties from given force constants (12 atoms): 7 s on 4 vCPUs (Intel Xeon).", "phonopy, phonon spectrum and thermal properties from given force constants (12 atoms): 19 s on 1 vCPU (Intel Xeon).", "phonopy, phonon density of states from given force constants (12 atoms): 7 s on 1 vCPU (Intel Xeon).", "phonopy, phonon dispersion from given force constants (12 atoms): 1 s on 1 vCPU (Intel Xeon).", "Together these used 11 vCPU-hours."]}}